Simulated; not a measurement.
{"formula": "Cs2S5", "space_group": "P2_12_12_1", "property": "refractive index and optical absorption", "method": {"name": "r²SCAN+rVV10 by independent particles, moved to HSE06's gap, without excitons, local fields, phonons or spin–orbit coupling", "program": "dft", "known_error": "In our tests on 54 crystals with direct gaps over 1.2 eV, it missed the refractive index measured below the gap by 3% on average, while Abbe numbers were about a quarter too high, and absorption near the edge was often only half the measured."}, "notes": ["Local fields, which are strong in a molecule or a molecular ion, would lower the index most along its bonds, and can halve the birefringence.", "The onsets share the error of HSE06's gap. In our tests on 150 semiconductors to which it gave 1 to 4 eV, HSE06 missed the measured gap by 0.3 eV on average, and was up to about 1 eV too narrow in ionic ones.", "The remaining notes are on the crystal's structure and ground state.", "The gap in r²SCAN+rVV10 is typically 20 to 30% too narrow, by our tests."], "caution": "The crystal's structure or ground state is in some doubt; see the notes after the results.", "structure": {"cell": {"a": 6.741, "b": 7.165, "c": 18.106}, "sites": [["Cs", "4a", 0.075, 0.2375, 0.1611], ["Cs", "4a", 0.1058, 0.0762, 0.5184], ["S", "4a", 0.0473, 0.7315, 0.1556], ["S", "4a", 0.0664, 0.8968, 0.8094], ["S", "4a", 0.0705, 0.1236, 0.8817], ["S", "4a", 0.0893, 0.5738, 0.5243], ["S", "4a", 0.2564, 0.6892, 0.8493]], "relaxed_in": "r²SCAN+rVV10", "starting_structure": "a measured one from the Crystallography Open Database"}, "values": {"refractive_index_at_long_wavelengths": 2.05, "electronic_permittivity": 4.2, "refractive_index_at_589_nm": 2.17, "refractive_index_at_589_nm_by_polarisation": {"along a": 2.26, "along b": 2.12, "along c": 2.11}, "birefringence_at_long_wavelengths": 0.11, "birefringence_at_589_nm": 0.146, "abbe_number": null, "onset_of_direct_absorption_at_1_per_μm_eV": 2.74, "onset_above_band_gap_eV": 0.03, "onset_of_direct_absorption_at_10_per_μm_eV": 3.11, "direct_absorption_at_589_nm_per_μm": 0, "efficiency_of_an_ideal_solar_cell_0.5_μm_thick_by_direct_absorption_percent": 7.8}, "ground_state": {"method": "r²SCAN+rVV10", "program": "dft", "energy_above_hull_meV_per_atom": 0, "magnetic_order": "none"}, "notes_on_the_results": {"notes": ["Every transition is moved up by 0.78 eV, which makes the least direct gap 2.71 eV, as in HSE06. That is also its band gap.", "The transition across r²SCAN+rVV10's least direct gap, at Γ, is weak: its Kane energy 2|p|²/m is 0.25 eV, as a mean over polarisations (0.74 along a, 0.00 along b and 0.00 along c). The first transition at that point whose mean Kane energy is 1 eV or more lies 2.37 eV higher.", "Some polarisation reaches 1 per μm at 2.71 eV, and at 2.85 eV all of them do, a spread of 0.14 eV. By axis, it is first reached at 2.71 eV along a, 2.85 eV along b and 2.84 eV along c.", "Up to 10 eV, the mean ε₂, smoothed, has peaks of 5.2 at 8.1 eV and 6.9 at 9.2 eV.", "The mean index rises by 0.1324 from 656 to 486 nm, for an Abbe number of 8.8, which doesn't count, since the crystal absorbs at or near those wavelengths.", "Sunlight (AM1.5G) offers 3.9 mA/cm² above the band gap of 2.71 eV, of which a film 500 nm thick on a mirror, with no reflection at its front, absorbs 3.6. With only the radiative loss of a perfect absorber with that gap, a film's efficiency would be 7.8%.", "The remaining notes are on the crystal's structure and ground state.", "Learned potentials relaxed some other structures of this formula and put them higher, and DFT didn't calculate them, so one may still be lower."]}, "run_times": {"this_property": ["HSE06 single point with band energies (28 atoms, 12 k-points, bands at 8 k-points): 4.2 min on 32 vCPUs (AMD EPYC).", "r²SCAN+rVV10 single point with independent-particle optics, 2 runs (28 atoms, 18 k-points): 34 s (1 k-point for the optics, 54 empty bands) and 5.2 min (152 empty bands) on 16 vCPUs (AMD EPYC).", "Together these used 3.8 vCPU-hours."]}}